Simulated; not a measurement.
{"formula": "C10H13NO", "space_group": "P1", "property": "Bader charges", "method": {"name": "r²SCAN+rVV10, with Bader's analysis of the density", "program": "our DFT code", "known_error": "In our tests on over 100 crystals, our DFT code's and VASP's mean charges of an element differed by 0.01 e in the median, and by about 0.3 e at most, in perchlorates, where our DFT code's match a calculation with all the electrons."}, "notes": ["Sites are numbered by element in the order of the structure's list, and are given only where an element's atoms differ by 0.05 e or more.", "A Bader charge is not an oxidation state: in a salt it's usually smaller, and in an alloy it also counts how the atoms share the space.", "Our own script averages the atoms' charges, and gives any maximum of the density on a bond between two like atoms of a non-metal or metalloid to those atoms.", "The remaining notes are on the crystal's structure and ground state.", "In a crystal of molecules, the gap in r²SCAN+rVV10 was typically 35 to 45% narrower than by G₀W₀ in our tests."], "values": {"mean_charges_e": {"C": 0.13, "H": 0.1, "O": -1.27, "N": -1.35}, "charges_of_unlike_sites_e": {"C1": -0.02, "C2": -0.04, "C3": 0.02, "C4": -0.04, "C5": 0.03, "C6": -0.04, "C7": 1.53, "C8": -0.05, "C9": 0.04, "C10": -0.02, "C11": 1.53, "C12": -0.04, "C13": -0.04, "C14": 0.03, "C15": -0.04, "C16": -0.04, "C17": -0.04, "C18": -0.04, "C19": -0.05, "C20": -0.04, "H1": 0.06, "H2": 0.01, "H3": 0.06, "H4": -0.01, "H5": 0.01, "H6": 0.02, "H7": 0.49, "H8": 0.01, "H9": 0.07, "H10": 0.0, "H11": 0.01, "H12": 0.06, "H13": -0.01, "H14": 0.03, "H15": 0.04, "H16": 0.04, "H17": 0.03, "H18": 0.03, "H19": 0.5, "H20": 0.02, "H21": 0.06, "H22": 0.48, "H23": 0.0, "H24": 0.48, "H25": 0.01, "H26": 0.05}, "mean_basin_volumes_Å3": {"C": 9.7, "H": 6.0, "O": 17.6, "N": 16.9}}, "structure": {"cell": {"a": 5.194, "b": 9.316, "c": 9.653, "alpha": 94.76, "beta": 104.43, "gamma": 105.5}, "sites": [["C", "1a", 0, 0, 0], ["C", "1a", -0.0077, 0.143, 0.3704], ["C", "1a", 0.0304, 0.1455, 0.9366], ["C", "1a", 0.0888, 0.4237, 0.2757], ["C", "1a", 0.1437, 0.5744, 0.2218], ["C", "1a", 0.2581, 0.2454, 0.4136], ["C", "1a", 0.2777, 0.7012, 0.3514], ["C", "1a", 0.3059, 0.3847, 0.3667], ["C", "1a", 0.3315, 0.5834, 0.121], ["C", "1a", 0.3919, 0.7319, 0.0634], ["C", "1a", 0.6054, 0.0326, 0.7149], ["C", "1a", 0.6636, 0.4127, 0.831], ["C", "1a", 0.7039, 0.5515, 0.7828], ["C", "1a", 0.754, 0.1591, 0.8441], ["C", "1a", 0.7748, 0.1812, 0.2809], ["C", "1a", 0.7931, 0.3096, 0.79], ["C", "1a", 0.8228, 0.3204, 0.2334], ["C", "1a", 0.8758, 0.5899, 0.6937], ["C", "1a", 0.9635, 0.3488, 0.6992], ["C", "1a", 1.005, 0.4877, 0.6517], ["H", "1a", 0.0656, 0.2708, 0.6644], ["H", "1a", 0.1169, 0.2416, 0.0249], ["H", "1a", 0.1388, 0.5155, 0.5816], ["H", "1a", 0.1792, 0.1572, 0.8724], ["H", "1a", 0.2003, -0.0027, 0.0676], ["H", "1a", 0.2006, 0.7471, -0.0027], ["H", "1a", 0.1919, 0.8402, 0.497], ["H", "1a", 0.2294, 0.4901, 0.0307], ["H", "1a", 0.4291, 0.2177, 0.4848], ["H", "1a", 0.4911, 0.8274, 0.1517], ["H", "1a", 0.532, 0.7353, -0.0044], ["H", "1a", 0.5135, 0.4642, 0.4026], ["H", "1a", 0.525, 0.5647, 0.1808], ["H", "1a", 0.5284, 0.3838, 0.9004], ["H", "1a", 0.5659, 0.1032, 0.249], ["H", "1a", 0.5974, 0.6289, 0.8135], ["H", "1a", 0.6105, 0.1509, 0.9111], ["H", "1a", 0.6512, 0.3491, 0.1637], ["H", "1a", 0.6713, 0.8913, 0.5624], ["H", "1a", 0.8585, 0.9902, 0.0677], ["H", "1a", 0.9076, 0.6982, 0.6566], ["H", "1a", 0.8986, 0.7228, 0.3664], ["H", "1a", 0.9206, 0.901, 0.9153], ["H", "1a", 0.9738, 0.0057, 0.6893], ["H", "1a", 0.9443, 0.5871, 0.1618], ["H", "1a", 0.9546, 0.0344, 0.407], ["O", "1a", 0.3463, 0.9913, 0.6686], ["O", "1a", 0.5349, 0.7448, 0.4045], ["N", "1a", 0.1091, 0.7599, 0.4058], ["N", "1a", 0.7629, 0.973, 0.6525]], "relaxed_in": "r²SCAN+rVV10", "starting_structure": "a measured one from the Crystallography Open Database"}, "ground_state": {"method": "r²SCAN+rVV10", "program": "our DFT code", "energy_above_hull_meV_per_atom": 106, "magnetic_order": "none"}, "notes_on_the_results": {"notes": ["The basins leave out 2% of the cell, where the density is under 0.001 electrons per bohr³.", "The remaining notes are on the crystal's structure and ground state.", "Its volume ends 6% smaller than in the measured structure from which it began. The calculation leaves out thermal and zero-point expansion."]}, "run_times": {"this_property": ["Our DFT code, r²SCAN+rVV10 single point with Bader charges (50 atoms, 96 k-points): 36 s on 16 vCPUs (AMD EPYC)."]}}